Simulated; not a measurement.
{"material": "amorphous SiO₂/largely crystalline HfO₂ with an oxide layer of 50% Nb and 50% Tm, at 10.9×10¹⁴ cations/cm²", "family": "thinner and thicker dipole layers between amorphous silica and largely crystalline hafnia", "design": {"dopant": "Nb", "codopant": "Tm", "share": 50, "cations": 12}, "added_cations_1e14_per_cm2": {"Nb": 5.44, "Tm": 5.44}, "method": "Learned potentials made this structure. NEP89 quenched the two films, and PET-MAD relaxed them, and then, with every mass set to 25 u, melted the middle of the stack at 5000 K, held it at 3200 K for 4.5 ps, cooled it to 1400 K in 9 ps and then to 100 K, and relaxed it. r²SCAN in our DFT code at 500 eV (PAW, Γ point, dipole correction) then relaxed it for up to 12 steps, towards 0.12 eV/Å. Atoms tagged 0 stayed where the potentials put them, and those tagged 2 moved as one body. The undoped stacks' and crystalline oxides' values were calculated beforehand in our DFT code, with the same PAW files. A threshold shift is the vacuum step of a blank, which is the same stack with a layer of HfO₂, less this stack's. The learned potential is poor for open 4f shells, so it melted Lu in place of Tm, and only the DFT relaxation tells the two apart. There Tm is trivalent, with its 4f electrons held in the core, so their levels are left out of the gap. The blank's layer has as many cations as this one. What HSE06 adds to the blank is taken from a blank with eight. No cell was tested for whether bonds still join the silica to the hafnia.", "check_against_measurements": "At this dose the method failed its check. With La, Al and Y, mean shifts from the blank were 0.37 V off, where predicting no shift gives 0.29, though the three came out in the measured order. From the stack with no layer, which wasn't the check's zero, they were 0.20 V off. The measured values were interpolated or scaled from other doses, and the other elements and quantities are unchecked at this one. No measured shift was compared for Nb. No measured shift was compared for Tm.", "limits": "There is no silicon channel, gate metal or fixed charge, and the layer was put at the interface by hand. The potentials have no explicit long-range electrostatics. PET-MAD's energies favour large dipoles more than r²SCAN's do, so it probably exaggerates differences between layers. The slab's free faces can set its gap. The melt's height is fixed by an assumed volume for each oxide, which the added thickness mostly repeats.", "note": "This is one small glass. Its step scatters from glass to glass by 0.6 to 1.2 V, depending on the layer, so only the mean of many is a prediction. A state's shares are as our DFT code divides it among the atoms, and another division would give other shares.", "caution": "Some of these results are doubtful; see the notes after them.", "zero_of_the_shifts": "The blank only adds HfO₂ to HfO₂, which should shift nothing, yet its vacuum step lies 0.41 ± 0.05 V from that of the stack with no layer, for an unknown cause. So the zero of these shifts is unsure by about that much, and those from the blank were mostly more negative than the measured ones. This layer's mean shift is negative from the blank and positive from the stack with no layer, so the calculation doesn't show which way it moves a threshold.", "threshold_shift_of_all_cells_V": {"mean": -0.107, "standard_error": 0.078, "cells": 128, "mean_from_the_stack_with_no_layer": 0.303}, "r2SCAN": {"vacuum_step_hafnia_less_silica_eV": -2.017, "slab_gap_eV": 3.354, "highest_filled_state_shares": {"Si": 0.02, "O": 0.96, "Hf": 0.0, "Nb": 0.0, "Tm": 0.02}, "lowest_empty_state_shares": {"Si": 0.01, "O": 0.33, "Hf": 0.04, "Nb": 0.62, "Tm": 0.01}, "threshold_shift_V": 0.393, "largest_force_left_eV_per_angstrom": 0.09, "dopants": {"Nb": {"effective_coordination_number": 4.42, "oxygen_bond_angstrom": 1.907, "share_of_its_oxygens_on_Si": 0.32, "share_of_its_oxygens_on_Hf": 0.39}, "Tm": {"effective_coordination_number": 5.23, "oxygen_bond_angstrom": 2.215, "share_of_its_oxygens_on_Si": 0.4, "share_of_its_oxygens_on_Hf": 0.32}}, "Si_O_Si_bridges": 40, "oxygens_on_one_Si": 16, "O_O_bonds": 0}, "structure_from_the_learned_potentials": {"cell_angstrom": [10.5, 10.5, 31.0], "elements": "Si Si O O O O Si Si O Si Si Si O O Si O O O O O Si Si Si O Si Si O O Si Si O Si O O O O O Si Si O O O O O O O O O O O Si O Si O O O Si O O O Si O O O O O O O O Si Si O O O O O Hf Hf Hf O O O Hf O O O O O Hf O Hf O Hf O O O O Hf O O Hf O Hf Hf Hf O O Hf Hf O Hf O O O O O Hf O O O O O Hf Hf Hf O Hf O Hf O O O O O O Hf O O O O O Hf O Hf Nb O O O Tm Nb O O O O O O O O O Tm Tm Nb Tm Nb O O O Nb O O Tm O Tm O O O O Nb O O", "tags": "111011101000100000101010100111110001000011100110010010100101111001100101112111111212122221212121122212221112112222121112212121122211112222221121111111111111111111111111111111111111", "positions_angstrom": [[4.409, 9.282, 12.467], [7.828, 1.28, 9.3], [1.899, 5.706, 9.713], [2.651, 1.291, 7.353], [4.898, 0.321, 12.602], [9.014, 9.797, 12.058], [5.658, 6.583, 12.597], [8.625, 1.405, 6.243], [9.653, 7.539, 13.306], [2.862, 2.906, 7.283], [1.826, 6.92, 8.636], [10.411, 3.842, 6.194], [2.255, 7.406, 15.999], [6.499, 3.457, 7.517], [7.624, 4.631, 7.561], [4.256, 3.054, 6.362], [7.015, 5.874, 6.737], [8.949, 10.359, 5.821], [5.574, 8.173, 12.206], [7.37, 8.236, 5.695], [9.277, 0.915, 11.916], [3.783, 0.12, 7.39], [2.469, 4.222, 10.036], [3.461, 9.398, 6.359], [8.998, 8.995, 13.464], [7.291, 8.768, 8.901], [8.755, 1.414, 7.887], [6.626, 6.482, 13.957], [6.911, 7.679, 15.029], [7.774, 6.023, 10.417], [0.308, 1.349, 12.253], [1.449, 6.253, 16.836], [2.096, 7.242, 5.49], [6.136, 8.044, 8.011], [7.091, 1.838, 5.757], [4.265, 2.274, 16.673], [9.135, 4.276, 7.106], [0.604, 6.722, 5.977], [6.324, 7.329, 6.548], [3.176, 3.6, 8.742], [9.654, 10.071, 14.505], [8.308, 1.689, 12.953], [6.646, 2.191, 9.929], [7.843, 4.937, 9.125], [9.776, 2.42, 5.612], [7.631, 7.625, 10.04], [1.653, 8.388, 9.388], [1.421, 3.504, 6.777], [3.222, 7.095, 7.813], [6.478, 5.745, 11.425], [3.409, 7.758, 6.335], [8.639, 8.682, 7.942], [9.897, 5.961, 12.824], [4.869, 7.239, 5.826], [3.687, 4.201, 11.088], [10.0, 7.893, 5.712], [8.78, 8.806, 6.294], [3.323, 9.058, 11.295], [7.026, 10.352, 9.149], [9.08, 5.79, 11.379], [1.629, 1.747, 11.422], [4.24, 6.044, 13.039], [0.945, 5.567, 12.753], [5.224, 0.85, 7.166], [3.758, 9.966, 8.851], [1.91, 0.518, 10.357], [1.348, 3.153, 10.577], [0.204, 5.249, 5.357], [0.657, 6.54, 7.595], [2.611, 9.597, 9.961], [5.748, 2.313, 6.645], [9.043, 1.241, 10.368], [6.261, 5.794, 22.007], [3.16, 9.301, 17.792], [7.934, 2.404, 25.638], [3.27, 3.572, 14.879], [7.606, 5.815, 20.389], [4.879, 4.144, 21.491], [4.917, 7.61, 21.516], [10.378, 6.47, 17.128], [3.448, 0.797, 19.571], [2.684, 5.908, 25.631], [10.264, 7.672, 21.442], [10.375, 2.406, 25.581], [0.712, 2.366, 21.846], [7.936, 5.902, 25.633], [2.677, 9.407, 25.635], [10.329, 7.659, 23.624], [9.08, 7.656, 25.21], [0.929, 0.716, 19.727], [6.493, 9.403, 24.11], [2.385, 5.723, 18.047], [9.081, 0.653, 25.213], [1.075, 5.985, 21.934], [7.606, 4.15, 23.821], [9.057, 6.035, 21.815], [7.821, 5.61, 18.279], [3.827, 0.655, 25.211], [5.079, 0.654, 23.626], [7.608, 0.651, 23.824], [2.234, 2.542, 20.188], [5.08, 7.653, 23.624], [3.827, 7.656, 25.208], [3.83, 4.156, 25.212], [10.29, 0.464, 21.442], [6.203, 9.424, 22.005], [8.872, 0.788, 19.92], [1.244, 5.908, 24.104], [7.422, 9.414, 20.254], [8.626, 3.876, 20.594], [6.494, 5.902, 24.109], [7.607, 7.655, 23.822], [5.079, 4.154, 23.627], [10.331, 0.655, 23.625], [1.039, 9.439, 21.875], [10.376, 5.908, 25.578], [2.403, 5.881, 20.169], [6.162, 0.478, 19.999], [6.816, 2.691, 17.948], [2.357, 7.659, 23.816], [2.359, 0.658, 23.819], [3.713, 7.51, 19.821], [6.493, 2.401, 24.111], [3.055, 0.868, 17.496], [1.241, 9.408, 24.105], [5.565, 3.152, 13.063], [4.822, 0.657, 21.482], [10.371, 9.408, 25.58], [1.244, 2.407, 24.107], [2.682, 2.407, 25.636], [3.525, 4.129, 19.959], [8.998, 9.339, 21.58], [1.015, 4.25, 20.051], [9.0, 7.405, 19.751], [5.118, 9.403, 25.578], [9.081, 4.152, 25.208], [5.124, 2.403, 25.584], [5.126, 5.907, 25.584], [7.929, 9.404, 25.643], [2.358, 4.157, 23.821], [6.137, 4.374, 19.85], [10.247, 4.33, 21.568], [10.33, 4.153, 23.622], [2.574, 9.155, 19.788], [8.914, 7.895, 17.828], [6.676, 1.568, 14.987], [1.12, 0.754, 16.972], [10.136, 9.2, 17.936], [2.789, 4.616, 13.035], [3.164, 3.916, 16.743], [6.186, 2.41, 21.894], [3.66, 8.765, 13.878], [8.599, 0.584, 16.948], [9.88, 2.783, 17.858], [3.752, 5.893, 21.744], [6.46, 7.579, 20.243], [9.266, 2.597, 15.179], [3.731, 9.413, 21.442], [9.184, 5.008, 13.965], [7.304, 2.347, 19.955], [5.003, 2.356, 11.268], [8.44, 0.976, 15.125], [4.566, 1.741, 14.404], [10.122, 1.004, 18.048], [3.601, 2.335, 21.699], [2.291, 2.783, 18.062], [2.881, 2.09, 12.405], [3.68, 8.672, 15.744], [1.391, 4.822, 15.993], [8.039, 7.339, 16.114], [9.611, 4.506, 16.147], [3.649, 0.06, 15.648], [7.509, 3.558, 13.831], [7.472, 8.944, 14.144], [7.366, 4.382, 15.893], [1.184, 7.666, 19.946], [4.724, 4.932, 17.088], [6.519, 4.412, 17.553], [5.471, 8.073, 15.796], [7.486, 8.977, 18.275]]}, "structure_after_r2SCAN": {"cell_angstrom": [10.5, 10.5, 31.0], "elements": "Si Si O O O O Si Si O Si Si Si O O Si O O O O O Si Si Si O Si Si O O Si Si O Si O O O O O Si Si O O O O O O O O O O O Si O Si O O O Si O O O Si O O O O O O O O Si Si O O O O O Hf Hf Hf O O O Hf O O O O O Hf O Hf O Hf O O O O Hf O O Hf O Hf Hf Hf O O Hf Hf O Hf O O O O O Hf O O O O O Hf Hf Hf O Hf O Hf O O O O O O Hf O O O O O Hf O Hf Nb O O O Tm Nb O O O O O O O O O Tm Tm Nb Tm Nb O O O Nb O O Tm O Tm O O O O Nb O O", "tags": "111011101000100000101010100111110001000011100110010010100101111001100101112111111212122221212121122212221112112222121112212121122211112222221121111111111111111111111111111111111111", "positions_angstrom": [[4.466, 9.177, 12.378], [7.888, 1.248, 9.295], [1.896, 5.702, 9.696], [2.651, 1.291, 7.353], [4.955, 0.21, 12.49], [9.272, 9.656, 11.927], [5.75, 6.488, 12.558], [8.625, 1.405, 6.243], [9.849, 7.426, 13.249], [2.862, 2.906, 7.283], [1.826, 6.92, 8.636], [10.411, 3.842, 6.194], [2.502, 7.237, 15.872], [6.499, 3.457, 7.517], [7.624, 4.631, 7.561], [4.256, 3.054, 6.362], [7.015, 5.874, 6.737], [8.949, 10.359, 5.821], [5.628, 8.067, 12.134], [7.37, 8.236, 5.695], [9.432, 0.784, 11.83], [3.783, 0.12, 7.39], [2.481, 4.238, 10.039], [3.461, 9.398, 6.359], [9.223, 8.89, 13.352], [7.291, 8.768, 8.901], [8.755, 1.414, 7.887], [6.844, 6.398, 13.808], [7.147, 7.585, 14.872], [7.802, 6.014, 10.389], [0.41, 1.315, 12.244], [1.7, 6.063, 16.652], [2.096, 7.242, 5.49], [6.136, 8.044, 8.011], [7.091, 1.838, 5.757], [4.542, 2.132, 16.59], [9.135, 4.276, 7.106], [0.604, 6.722, 5.977], [6.324, 7.329, 6.548], [3.176, 3.6, 8.742], [9.864, 9.958, 14.396], [8.416, 1.488, 12.867], [6.756, 2.208, 9.913], [7.843, 4.937, 9.125], [9.776, 2.42, 5.612], [7.648, 7.616, 10.033], [1.63, 8.389, 9.368], [1.421, 3.504, 6.777], [3.222, 7.095, 7.813], [6.501, 5.663, 11.348], [3.409, 7.758, 6.335], [8.639, 8.682, 7.942], [10.032, 5.869, 12.714], [4.869, 7.239, 5.826], [3.723, 4.244, 11.061], [10.0, 7.893, 5.712], [8.78, 8.806, 6.294], [3.356, 8.945, 11.233], [7.026, 10.352, 9.149], [9.115, 5.746, 11.334], [1.718, 1.728, 11.403], [4.387, 5.929, 13.128], [1.073, 5.489, 12.561], [5.224, 0.85, 7.166], [3.758, 9.966, 8.851], [1.964, 0.487, 10.36], [1.4, 3.13, 10.579], [0.204, 5.249, 5.357], [0.657, 6.54, 7.595], [2.623, 9.559, 9.946], [5.748, 2.313, 6.645], [9.144, 1.158, 10.307], [6.61, 5.585, 21.773], [3.404, 9.128, 17.657], [8.273, 2.196, 25.402], [3.507, 3.384, 14.792], [7.944, 5.616, 20.141], [5.222, 3.942, 21.261], [5.25, 7.408, 21.279], [10.642, 6.304, 16.968], [3.779, 0.616, 19.432], [3.023, 5.701, 25.396], [10.58, 7.462, 21.205], [10.715, 2.199, 25.345], [1.047, 2.157, 21.635], [8.275, 5.695, 25.397], [3.016, 9.2, 25.4], [10.669, 7.452, 23.388], [9.42, 7.448, 24.975], [1.265, 0.493, 19.522], [6.833, 9.196, 23.875], [2.625, 5.491, 17.858], [9.42, 0.445, 24.977], [1.404, 5.78, 21.719], [7.946, 3.942, 23.585], [9.387, 5.833, 21.577], [8.17, 5.38, 18.027], [4.167, 0.447, 24.975], [5.419, 0.446, 23.39], [7.948, 0.444, 23.589], [2.554, 2.345, 20.02], [5.42, 7.445, 23.388], [4.167, 7.449, 24.972], [4.169, 3.948, 24.976], [10.622, 0.252, 21.216], [6.551, 9.223, 21.774], [9.197, 0.577, 19.726], [1.583, 5.701, 23.869], [7.756, 9.226, 20.034], [8.942, 3.675, 20.375], [6.833, 5.695, 23.874], [7.947, 7.447, 23.587], [5.419, 3.946, 23.392], [10.67, 0.447, 23.389], [1.39, 9.233, 21.632], [10.716, 5.7, 25.342], [2.727, 5.682, 19.976], [6.488, 0.277, 19.764], [7.091, 2.52, 17.685], [2.697, 7.451, 23.581], [2.698, 0.45, 23.583], [4.016, 7.317, 19.622], [6.832, 2.193, 23.875], [3.338, 0.695, 17.356], [1.58, 9.2, 23.87], [5.728, 3.029, 12.935], [5.15, 0.467, 21.244], [10.711, 9.2, 25.344], [1.584, 2.199, 23.872], [3.022, 2.2, 25.401], [3.847, 3.926, 19.748], [9.342, 9.127, 21.367], [1.339, 4.055, 19.855], [9.311, 7.22, 19.526], [5.458, 9.196, 25.342], [9.42, 3.944, 24.972], [5.464, 2.196, 25.349], [5.466, 5.7, 25.348], [8.268, 9.196, 25.408], [2.698, 3.949, 23.585], [6.457, 4.188, 19.606], [10.559, 4.123, 21.34], [10.67, 3.945, 23.386], [2.857, 8.967, 19.642], [9.215, 7.742, 17.605], [6.843, 1.432, 14.884], [1.424, 0.597, 16.75], [10.435, 9.048, 17.722], [2.88, 4.529, 13.046], [3.406, 3.748, 16.633], [6.54, 2.208, 21.648], [3.738, 8.655, 13.787], [8.858, 0.436, 16.807], [10.151, 2.595, 17.703], [4.095, 5.686, 21.532], [6.789, 7.374, 20.014], [9.418, 2.479, 15.05], [4.08, 9.209, 21.254], [9.388, 4.881, 13.856], [7.638, 2.143, 19.67], [5.036, 2.379, 11.138], [8.6, 0.85, 14.99], [4.757, 1.6, 14.275], [10.429, 0.815, 17.832], [3.944, 2.157, 21.517], [2.532, 2.585, 17.923], [2.987, 2.075, 12.354], [3.919, 8.516, 15.626], [1.622, 4.662, 15.779], [8.306, 7.208, 15.914], [9.77, 4.382, 16.024], [3.977, -0.096, 15.56], [7.697, 3.435, 13.646], [7.678, 8.868, 13.998], [7.528, 4.264, 15.681], [1.492, 7.45, 19.724], [4.961, 4.796, 16.932], [6.747, 4.248, 17.363], [5.719, 7.962, 15.646], [7.768, 8.797, 18.066]]}, "notes_on_the_results": {"known_limit": "Where our DFT code holds a lanthanide's 4f shell in the core, it uses pslibrary's PAW files with an added f projector. That projector was set by agreement with VASP, so a repeat in VASP isn't wholly independent. "}, "run_times": ["melt and quench of 2 cells with the learned potential PET-MAD, 64 runs (180 atoms): 2,581 to 5,042 s each on 4 vCPUs (AMD EPYC, Intel Xeon).", "r²SCAN relaxation in our DFT code, 128 runs (180 atoms): 157 to 736 s each on 16 vCPUs (AMD EPYC, Intel Xeon).", "HSE06 single point in our DFT code, 4 runs (180 atoms): 952 to 1,019 s each on 16 vCPUs (AMD EPYC)."]}